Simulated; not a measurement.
{"formula": "KCu2Mg2V3O12", "space_group": "C2/c", "property": "magnetic ordering temperature, exchange couplings and magnons", "method": {"name": "r²SCAN+U (U = 3 eV on Cu and 1 eV on V) fit to collinear orders' energies, with a classical Monte Carlo", "program": "The DFT code and UppASD 6.0.2", "known_error": "Our tests had too few crystals with such spins to give its error."}, "notes": ["The couplings are from the energies of collinear orders, with the relaxed crystal held. 12 runs were made, in cells of up to 80 atoms. The k-meshes have 12 to 24 points.", "The magnons are from linear spin-wave theory without anisotropy.", "Without a U, this fit gave KCuF₃ five times its measured temperature, so with spins on Cu its temperatures may be far too high.", "The Curie–Weiss temperature is much rougher than an ordering temperature, and can have the wrong sign where couplings compete.", "A coupling's neighbours are the number of such pairs that an atom of its first site has, on average.", "With the same couplings, quantum spins S would have mean-field and Curie–Weiss temperatures (S + 1)/S times as large as these classical ones.", "With a U the couplings and magnons may still be too strong. Classical spins order too low, which can hide that in the temperature.", "An element's sites are numbered as they come in the structure.", "The remaining notes are on the crystal's structure and ground state.", "In our tests on ten oxides and oxychlorides of divalent Cu, the gap in r²SCAN with a U missed measured ones by 0.4 eV on average, and was from 1.0 too narrow to 0.4 too wide.", "r²SCAN+U can choose the wrong magnetic order, or give one to a crystal that really has none."], "values": {"neel_temperature_K": 2.7, "mean_field_temperature_K": 27, "curie_weiss_temperature_K": -27, "model_keeps_the_order": true, "magnon_bandwidth_meV": 9.1, "fastest_magnon_speed_km_per_s": 4.0, "slowest_magnon_speed_km_per_s": 0.82, "mean_spins_with_what_they_induce_μB": {"Cu1": 1.0, "Cu2": 1.0}, "chief_couplings": [{"pair": "Cu1–Cu2", "distance_Å": 2.99, "neighbours": 1, "spins": "opposed", "J_meV": -6.13}, {"pair": "Cu1–Cu2", "distance_Å": 4.52, "neighbours": 2, "spins": "parallel", "J_meV": -0.13}, {"pair": "Cu1–Cu2", "distance_Å": 6.66, "neighbours": 2, "spins": "parallel", "J_meV": 0.08}, {"pair": "Cu1–Cu2", "distance_Å": 6.9, "neighbours": 2, "spins": "opposed", "J_meV": -0.08}, {"pair": "Cu1–Cu1", "distance_Å": 3.49, "neighbours": 2, "spins": "opposed", "J_meV": -0.22}, {"pair": "Cu2–Cu2", "distance_Å": 5.72, "neighbours": 2, "spins": "opposed", "J_meV": -0.49}]}, "structure": {"cell": {"a": 12.093, "b": 12.616, "c": 6.967, "beta": 112.5}, "sites": [["K", "4e", 0, 0.0073, 0.25], ["Cu", "4e", 0, 0.4953, 0.25], ["Cu", "4e", 0, 0.7326, 0.25], ["Mg", "8f", 0.2134, 0.16, 0.6225], ["V", "4e", 0, 0.2846, 0.25], ["V", "8f", 0.2343, 0.1202, 0.1187], ["O", "8f", 0.0381, 0.2086, 0.4672], ["O", "8f", 0.1088, 0.3792, 0.2671], ["O", "8f", 0.1121, 0.3894, 0.8272], ["O", "8f", 0.1544, 0.1747, 0.8751], ["O", "8f", 0.1798, 0.002, 0.612], ["O", "8f", 0.2173, 0.1867, 0.3192]], "relaxed_in": "r²SCAN+U (U = 3 eV on Cu and 1 eV on V)", "starting_structure": "a measured one from the Crystallography Open Database"}, "ground_state": {"method": "r²SCAN+U", "program": "dft", "energy_above_hull_meV_per_atom": 13, "magnetic_order": "antiferromagnetic"}, "notes_on_the_results": {"notes": ["They are fitted to E = −Σ J e·e over pairs of unit vectors, so a positive J favours parallel spins. There are 7 couplings, out to 6.9 Å, which take in those of longer bonds. Of the couplings, 1 is too small to tell from none, and taken as none. The fit misses the energies by 0.01 meV per spin, where those energies span 7.0 meV per spin.", "All of one atom's couplings add up to: Cu1 +6.63, Cu2 +7.18 meV. In such a sum each counts as positive where it favours this order. In the model, parallel spins lie 7.0 meV per spin above this order, with the structure held.", "In the model this order is stable against every small turn, so no spiral, canting or other order lies lower."]}, "run_times": {"this_property": ["r²SCAN+U single point, 12 runs (spin-polarised): from 12 s (40 atoms, 24 k-points) to 4.6 min (80 atoms, 12 k-points) on 16 vCPUs, summing to 11 min.", "UppASD, classical Heisenberg Monte Carlo temperature scan with the model's ground state and spin waves (4 spins and 18 couplings per cell, supercells of some thousands of spins): 28 s on 16 vCPUs (Intel Xeon).", "Together these used 3.1 vCPU-hours."]}}